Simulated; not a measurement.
{"formula": "Cs2InAs", "space_group": "Amm2", "property": "electric field gradients and quadrupole couplings", "method": {"name": "r²SCAN+rVV10", "program": "dft", "known_error": "In our tests on 74 crystals, 83 quadrupole couplings of various elements lay typically 10% from the measured ones, and within 25% four times in five, though small ones can be far off."}, "notes": ["The gradients are for atoms at rest. Vzz is the tensor's principal value of largest size. A coupling is the size of eQVzz/h, for the isotope's tabulated quadrupole moment Q (Stone, IAEA, INDC(NDS)-0833, 2021). A site's number counts its element's sites in the structure's order.", "Spin–orbit coupling is left out, which can move the gradients at and beside In. In our tests it moved some heavy elements' by next to nothing, and Bi's in Bi₂Se₃ by over half."], "caution": "The crystal's structure or ground state is in some doubt; see the notes after the results.", "structure": {"cell": {"a": 4.306, "b": 5.7, "c": 13.902}, "sites": [["Cs", "2a", 0, 0, 0], ["Cs", "2b", 0.5, 0, 0.3058], ["In", "2a", 0, 0, 0.6968], ["As", "2b", 0.5, 0, 0.5796]], "relaxed_in": "r²SCAN+rVV10", "starting_structure": "a calculated one from the Alexandria database"}, "values": {"sites": {"Cs1": {"Vzz_1e21_V_per_m2": -7.34, "asymmetry": 0.01, "isotope": "133Cs", "quadrupole_coupling_size_MHz": 0.608, "highest_NQR_line_MHz": 0.13}, "Cs2": {"Vzz_1e21_V_per_m2": 10.0, "asymmetry": 0.2, "isotope": "133Cs", "quadrupole_coupling_size_MHz": 0.832, "highest_NQR_line_MHz": 0.178}, "In": {"Vzz_1e21_V_per_m2": 30.1, "asymmetry": 0.31, "isotope": "115In", "quadrupole_coupling_size_MHz": 562, "highest_NQR_line_MHz": 92.9}, "As": {"Vzz_1e21_V_per_m2": -3.46, "asymmetry": 0.51, "Vzz_axis": "along c", "isotope": "75As", "quadrupole_coupling_size_MHz": 26.0, "highest_NQR_line_MHz": 13.6}}}, "ground_state": {"method": "r²SCAN+rVV10", "program": "dft", "energy_above_hull_meV_per_atom": 85, "magnetic_order": "none"}, "notes_on_the_results": {"notes": ["By Löwdin's projections, As's p orbital along the axis of Vzz holds 1.31 electrons, and the two across it 1.24 each on average. These counts move charge from anions to cations, so they compare only between sites with like neighbours, and to about 0.03 electron. In our tests an imbalance of under 0.2 electron followed the gradient poorly.", "The remaining notes are on the crystal's structure and ground state.", "In r²SCAN+rVV10, a gap as narrow as this crystal's is often half the real one, or less."]}, "run_times": {"this_property": ["r²SCAN+rVV10 single point with electric field gradients (4 atoms, 240 k-points): 10 s on 4 vCPUs (AMD EPYC).", "r²SCAN+rVV10 single point (4 atoms, 240 k-points): 28 s on 4 vCPUs (Intel Xeon).", "Together these used 2.5 vCPU-minutes."]}}